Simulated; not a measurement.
{"formula": "Zr3Mn2Pd", "space_group": "P4/mmm", "property": "electric field gradients and quadrupole couplings", "method": {"name": "r²SCAN", "program": "our DFT code", "known_error": "In our tests on 74 crystals, none a known magnet or with a U, 83 quadrupole couplings lay typically 10% from the measured ones, but small ones can be far off, and in four salts with nearly degenerate d orbitals Fe's Mössbauer splittings were mostly 1.6 to 3 times too large."}, "notes": ["The gradients are for atoms at rest. Vzz is the tensor's principal value of largest size. A coupling is the size of eQVzz/h, for the isotope's tabulated quadrupole moment Q (Stone, IAEA, INDC(NDS)-0833, 2021). A site's number counts its element's sites in the structure's order.", "The gradient at Pd is what is left of large parts that cancel. In our repeats of gradients over 0.3 × 10²¹ V/m² that passed our other checks, our DFT code's and VASP's sizes differed by over a quarter at 3 of 36 sites of Pd and 12 of 55 of Pt.", "The gradients are those of the magnetic state, whose order, uneven filling of the orbitals or slight distortion can give a site a gradient or an asymmetry that the structure's symmetry forbids. Where it makes a site's atoms differ, the largest is given. An NQR line leaves out the hyperfine field of that order, which would split it.", "The remaining notes are on the crystal's structure and ground state.", "r²SCAN can give a metal moments that are too large, or that the real one lacks, and can choose the wrong order.", "r²SCAN's large moments on Mn made several metals' volumes over 5% too large in our tests."], "caution": "Some of these results are doubtful; see the notes after them.", "values": {"sites": {"Zr1": {"Vzz_1e21_V_per_m2": -2.8, "asymmetry": 0.0, "isotope": "91Zr", "quadrupole_coupling_size_MHz": 11.9, "highest_NQR_line_MHz": 3.57}, "Zr2": {"Vzz_1e21_V_per_m2": -1.49, "asymmetry": 0.0, "isotope": "91Zr", "quadrupole_coupling_size_MHz": 6.33, "highest_NQR_line_MHz": 1.9}, "Mn": {"Vzz_1e21_V_per_m2": -0.55, "asymmetry": 0.0, "Vzz_axis": "along c", "isotope": "55Mn", "quadrupole_coupling_size_MHz": 4.35, "highest_NQR_line_MHz": 1.31}, "Pd": {"Vzz_1e21_V_per_m2": -3.49, "asymmetry": 0.0, "isotope": "105Pd", "quadrupole_coupling_size_MHz": 55.6, "highest_NQR_line_MHz": 16.7}}}, "structure": {"cell": {"a": 3.177, "c": 11.171}, "sites": [["Zr", "1a", 0, 0, 0], ["Zr", "2g", 0, 0, 0.3357], ["Mn", "2h", 0.5, 0.5, 0.1712], ["Pd", "1d", 0.5, 0.5, 0.5]], "relaxed_in": "r²SCAN", "starting_structure": "a calculated one from the Alexandria database"}, "ground_state": {"method": "r²SCAN", "program": "our DFT code", "energy_above_hull_meV_per_atom": 94, "magnetic_order": "ferrimagnetic"}, "notes_on_the_results": {"notes": ["By Löwdin's projections, Mn's d orbitals hold 5.58 electrons, and dxy + dx²−y² − (dxz + dyz)/2 − dz² is −0.03, with z along the axis of Vzz. These counts move charge from anions to cations, so they compare only between sites with like neighbours, and to about 0.03 electron. A positive imbalance makes Vzz more positive, but uneven p orbitals, which aren't counted, often outweigh it.", "At Zr1, Zr2 and Pd, a coarser mesh of k-points may change the gradient by up to a quarter, or by 0.04 × 10²¹ V/m² where it is small."]}, "run_times": {"this_property": ["Our DFT code, r²SCAN single point with electric field gradients, 2 runs (6 atoms, spin-polarised): 31 s (1,568 k-points) and 52 s (3,380 k-points) on 16 vCPUs (AMD EPYC).", "Our DFT code, r²SCAN single point (6 atoms, 968 k-points, spin-polarised): 57 s on 4 vCPUs (AMD EPYC).", "Together these used 26 vCPU-minutes."]}}